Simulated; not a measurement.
{"formula": "Bi4Au3O12", "space_group": "Im-3", "property": "optical response and colour of a metal", "method": {"name": "r²SCAN", "program": "dft", "known_error": "In our tests on 21 metals, its reflectance near 633 nm missed the measured one by 4 percentage points in the median, but by 19 to 28 in copper, TiN and AuAl₂, and in an earlier test by 38 in VN."}, "notes": ["The spectrum is that of independent particles, without local fields or spin–orbit coupling. The free electrons' damping isn't calculated, but taken as 0.1 eV. The transitions between bands are smeared by 0.1 eV, and their lifetimes, which would smooth peaks and dips, are left out.", "A reflectance is a flat surface's at normal incidence, and the colour is that of its mirror reflection in daylight. They and ε are means over polarisations. The film is free-standing and has that mean ε, and the sunlight is AM1.5G. The sphere is far smaller than the wavelength, and a value for a range is a mean over photon energy.", "The lowest plasmon is taken as the first energy at which ε₁ rises through zero with an ε₂ under 2, or under 5 if that zero is sharp."], "values": {"unscreened_plasma_energy_of_free_electrons_eV": 2.29, "lowest_plasmon_eV": null, "interband_onset_eV": null, "reflectance_percent": {"450 nm": 20, "550 nm": 32, "633 nm": 22, "650 nm": 20}, "permittivity_at_633_nm": {"ε1": 6.6, "ε2": 2.6}, "interband_ε2": {"0.5 eV": 21, "0.75 eV": 14, "1 eV": 5.6, "1.25 eV": 2.8, "1.5 eV": 3.5, "2 eV": 2.8, "3 eV": 4.2, "5 eV": 4.5}, "colour_CIELAB": {"L*": 61, "a*": -16, "b*": 12, "C*": 20}, "sunlight_absorbed_by_an_opaque_piece_percent": 72, "daylight_through_a_10_nm_film_percent": 54, "absorption_of_a_small_sphere_in_water_um2_per_um3": {"400 to 700 nm": 14, "700 to 1350 nm": 13}, "mean_interband_ε2_from_800_to_2500_nm": 9.4}, "structure": {"cell": {"a": 8.281}, "sites": [["Bi", "8c", 0.25, 0.25, 0.25], ["Au", "6b", 0, 0.5, 0.5], ["O", "24g", 0, 0.1686, 0.3271]], "relaxed_in": "r²SCAN", "starting_structure": "a calculated one from the Alexandria database"}, "ground_state": {"method": "r²SCAN", "program": "dft", "energy_above_hull_meV_per_atom": 23, "magnetic_order": "none"}, "notes_on_the_results": {"notes": ["The mean ε₁ first rises through zero at 0.42 eV, but with an ε₂ of 17 that is too damped to count as a plasmon. The mean ε has no plasmon up to 24 eV.", "Up to 8 eV, the mean ε₂ of the transitions between bands has local peaks of 25 at 0.6 eV, 8.5 at 2.4 eV and 7.4 at 6.3 eV. It is already over 1 at 0.3 eV, the lowest energy that is looked at, so no onset is given.", "Between 0.5 and 5 eV, a small sphere of it in water absorbs with its most prominent peak at 1.11 eV, where its cross-section for each volume is 23 μm² per μm³ and ε is −1.5 + 4.3i. By 5 eV that cross-section has risen further, to 33. The sphere's plasmon needs ε₁ near −3.5 and a small ε₂."]}, "run_times": {"this_property": ["r²SCAN single point with independent-particle optics (19 atoms, 6×6×6 k-mesh, 182 bands, k·p interpolation between the k-points): 64 s on 4 vCPUs (AMD EPYC)."]}}